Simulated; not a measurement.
{"material": "amorphous SiO₂/largely crystalline HfO₂ with an oxide layer of 50% Sn and 50% Ti, at 10.9×10¹⁴ cations/cm²", "family": "thinner and thicker dipole layers between amorphous silica and largely crystalline hafnia", "design": {"dopant": "Ti", "codopant": "Sn", "share": 50, "cations": 12}, "added_cations_1e14_per_cm2": {"Sn": 5.44, "Ti": 5.44}, "method": "Learned potentials made this structure. NEP89 quenched the two films, and PET-MAD relaxed them, and then, with every mass set to 25 u, melted the middle of the stack at 5000 K, held it at 3200 K for 4.5 ps, cooled it to 1400 K in 9 ps and then to 100 K, and relaxed it. r²SCAN at 500 eV (PAW, Γ point, dipole correction) then relaxed it for up to 12 steps, towards 0.12 eV/Å. Atoms tagged 0 stayed where the potentials put them, and those tagged 2 moved as one body. The undoped stacks' and crystalline oxides' values were calculated beforehand in the DFT code, with the same PAW files. A threshold shift is the vacuum step of a blank, which is the same stack with a layer of HfO₂, less this stack's. The blank's layer has as many cations as this one. What HSE06 adds to the blank is taken from a blank with eight. No cell was tested for whether bonds still join the silica to the hafnia.", "check_against_measurements": "At this dose the method failed its check. With La, Al and Y, mean shifts from the blank were 0.37 V off, where predicting no shift gives 0.29, though the three came out in the measured order. From the stack with no layer, which wasn't the check's zero, they were 0.20 V off. The measured values were interpolated or scaled from other doses, and the other elements and quantities are unchecked at this one. No measured shift was compared for Sn. Measured with Ti alone, in other stacks: about +0.25 V for 1 nm of its oxide (Maeng et al., Applied Physics Letters 96, 082905, 2010).", "limits": "There is no silicon channel, gate metal or fixed charge, and the layer was put at the interface by hand. The potentials have no explicit long-range electrostatics. PET-MAD's energies favour large dipoles more than r²SCAN's do, so it probably exaggerates differences between layers. The slab's free faces can set its gap. The melt's height is fixed by an assumed volume for each oxide, which the added thickness mostly repeats.", "note": "This is one small glass. Its step scatters from glass to glass by 0.6 to 1.2 V, depending on the layer, so only the mean of many is a prediction. A state's shares are as the DFT code divides it among the atoms, and another division would give other shares.", "zero_of_the_shifts": "The blank only adds HfO₂ to HfO₂, which should shift nothing, yet its vacuum step lies 0.41 ± 0.05 V from that of the stack with no layer, for an unknown cause. So the zero of these shifts is unsure by about that much, and those from the blank were mostly more negative than the measured ones. This layer's mean shift is negative from the blank and positive from the stack with no layer, so the calculation doesn't show which way it moves a threshold.", "threshold_shift_of_all_cells_V": {"mean": -0.137, "standard_error": 0.065, "cells": 120, "mean_from_the_stack_with_no_layer": 0.294}, "left_out_of_the_mean_because": "the gap was under 0.2 eV", "r2SCAN": {"vacuum_step_hafnia_less_silica_eV": 0.122, "slab_gap_eV": 0.025, "highest_filled_state_shares": {"Si": 0.0, "O": 0.94, "Hf": 0.05, "Sn": 0.01, "Ti": 0.0}, "lowest_empty_state_shares": {"Si": 0.06, "O": 0.53, "Hf": 0.0, "Sn": 0.42, "Ti": 0.0}, "threshold_shift_V": -1.785, "largest_force_left_eV_per_angstrom": 0.399, "dopants": {"Sn": {"effective_coordination_number": 5.1, "oxygen_bond_angstrom": 2.045, "share_of_its_oxygens_on_Si": 0.2, "share_of_its_oxygens_on_Hf": 0.57}, "Ti": {"effective_coordination_number": 4.04, "oxygen_bond_angstrom": 1.841, "share_of_its_oxygens_on_Si": 0.33, "share_of_its_oxygens_on_Hf": 0.29}}, "Si_O_Si_bridges": 42, "oxygens_on_one_Si": 12, "O_O_bonds": 0}, "structure_from_the_learned_potentials": {"cell_angstrom": [10.5, 10.5, 31.0], "elements": "Si O O Si O O O O O O O O O O Si O O O O Si O Si O Si O O O Si O O Si O Si Si O O O O O Si O O Si Si Si Si Si O O O O O O Si Si O O O Si Si Si Si O O O O O O Si Si O O O O O Hf O O Hf Hf O O O Hf Hf O Hf O Hf O O Hf O O O O O O O O O O Hf Hf O Hf O Hf Hf Hf O O Hf O O O O O O O O Hf O O O O O O Hf O O Hf O Hf Hf O Hf O Hf Hf Hf O O O O O Sn Ti O O O Sn O Ti O Sn O Ti O Ti O Ti O O O O Ti O Sn O O O O O O O O Sn O Sn", "tags": "011000001100101101111111010100100110011011101011111001101100001100000110122221121212221222111222221221211121111121112211121121211222111122212122111111111111111111111111111111111111", "positions_angstrom": [[5.218, 5.362, 8.247], [1.483, 6.291, 11.746], [6.18, 2.82, 9.985], [4.324, 3.213, 6.358], [1.137, 1.319, 6.174], [6.629, 0.207, 6.377], [0.399, 10.289, 8.328], [4.559, 6.758, 7.688], [5.259, 3.993, 12.158], [3.013, 0.579, 13.16], [2.836, 3.386, 5.717], [2.194, 7.564, 6.904], [0.783, 8.24, 10.239], [7.838, 1.337, 8.494], [1.922, 3.228, 9.635], [9.616, 6.122, 10.362], [4.456, 1.588, 6.487], [8.814, 9.125, 9.766], [7.577, 8.135, 11.946], [7.774, 0.765, 12.262], [5.304, 5.288, 9.84], [4.692, 9.554, 9.611], [4.112, 10.123, 10.996], [0.725, 6.342, 15.552], [0.028, 6.51, 5.756], [10.006, 7.77, 12.458], [10.154, 7.907, 7.909], [8.742, 8.606, 13.013], [5.563, 3.87, 5.482], [4.366, 4.037, 7.781], [2.199, 1.824, 13.882], [4.326, 9.26, 6.536], [7.028, 4.199, 6.184], [9.814, 4.845, 9.354], [0.845, 4.728, 15.558], [3.38, 8.829, 8.9], [7.637, 2.713, 6.392], [6.017, 8.566, 9.776], [3.038, 0.262, 17.619], [1.472, 2.885, 6.453], [8.172, 0.028, 16.497], [6.876, 10.466, 11.153], [7.371, 9.016, 10.588], [0.607, 7.782, 6.586], [2.324, 6.968, 12.966], [0.201, 0.11, 6.707], [0.175, 7.039, 11.19], [4.314, 4.675, 15.466], [4.006, 2.739, 17.686], [5.518, 2.057, 19.811], [2.725, 8.488, 12.538], [1.792, 2.91, 8.044], [9.182, 0.542, 6.396], [5.015, 3.84, 10.584], [7.75, 2.397, 9.792], [9.522, 5.233, 7.806], [5.322, 7.658, 15.785], [8.707, 3.684, 9.563], [10.381, 8.952, 9.142], [7.81, 1.194, 6.892], [5.103, 0.162, 6.929], [3.623, 8.076, 7.475], [3.45, 3.481, 10.192], [9.005, 10.216, 12.627], [5.194, 0.178, 8.536], [0.514, 9.245, 5.872], [6.644, 5.122, 7.479], [0.252, 3.848, 5.98], [9.777, 5.136, 6.218], [3.733, 9.765, 12.533], [1.315, 2.041, 10.478], [8.309, 4.967, 5.496], [0.384, 1.857, 21.395], [5.508, 8.443, 23.693], [5.509, 5.724, 23.508], [2.011, 6.979, 25.09], [2.01, 5.725, 23.508], [2.17, 1.84, 15.525], [7.229, 3.35, 20.138], [5.506, 1.723, 25.082], [7.238, 9.941, 21.873], [3.756, 0.43, 25.446], [3.831, 9.772, 21.799], [7.257, 9.561, 23.979], [0.258, 4.316, 23.996], [2.005, 3.198, 23.7], [3.734, 8.534, 20.059], [7.254, 2.871, 25.516], [9.004, 1.723, 25.084], [9.007, 3.202, 23.703], [2.217, 2.06, 19.641], [3.864, 3.288, 20.315], [0.265, 5.044, 18.455], [7.257, 8.125, 25.512], [2.001, 0.475, 23.495], [9.012, 5.73, 23.515], [9.004, 0.476, 23.496], [2.01, 8.445, 23.692], [0.075, 7.138, 21.395], [0.255, 2.87, 25.518], [5.506, 0.472, 23.494], [3.742, 7.085, 21.575], [3.757, 4.313, 23.989], [2.035, 0.673, 21.342], [0.28, 9.851, 21.891], [5.639, 6.127, 21.36], [3.759, 8.127, 25.511], [1.984, 5.96, 21.427], [8.716, 5.983, 17.838], [0.428, 3.238, 19.781], [0.5, 9.379, 16.882], [7.351, 4.484, 21.887], [5.508, 6.977, 25.091], [3.61, 6.048, 13.215], [1.948, 9.727, 19.893], [7.268, 1.886, 21.53], [7.254, 0.429, 25.451], [3.761, 5.682, 25.463], [6.539, 5.264, 17.412], [7.348, 7.07, 21.58], [3.64, 4.545, 21.92], [3.758, 9.562, 23.975], [3.034, 9.25, 15.333], [0.19, 4.589, 21.644], [7.258, 5.682, 25.469], [5.389, 7.312, 19.663], [9.008, 8.448, 23.701], [9.279, 10.097, 19.804], [9.041, 0.767, 21.331], [5.508, 3.198, 23.697], [0.266, 5.683, 25.472], [2.004, 1.723, 25.083], [9.053, 2.491, 19.817], [5.625, 0.567, 21.383], [8.989, 8.795, 16.571], [2.242, 4.571, 19.904], [0.259, 9.564, 23.977], [0.253, 0.429, 25.452], [9.01, 6.98, 25.097], [0.148, 8.687, 20.026], [7.257, 4.316, 23.994], [3.785, 1.813, 21.67], [3.755, 2.871, 25.512], [0.262, 8.126, 25.511], [6.631, 2.285, 17.511], [7.48, 7.646, 17.443], [5.186, 0.931, 18.018], [5.434, 3.925, 16.697], [4.0, 5.484, 17.903], [2.002, 7.209, 19.714], [8.378, 5.149, 19.663], [5.445, 6.986, 17.662], [8.524, 8.532, 14.577], [2.263, 9.037, 16.913], [9.746, 7.645, 18.584], [0.607, 0.585, 11.617], [0.625, 2.511, 17.735], [4.242, 4.405, 13.674], [5.05, 9.403, 13.394], [10.19, 3.392, 16.267], [8.414, 1.862, 11.213], [2.357, 1.882, 17.34], [2.946, 3.197, 13.461], [8.805, 4.202, 16.913], [5.118, 10.107, 19.544], [1.77, 7.015, 16.662], [4.865, 9.238, 15.197], [0.859, 4.478, 9.693], [2.097, 5.826, 18.218], [9.75, 6.751, 16.071], [3.694, 8.29, 17.969], [7.072, 1.195, 13.605], [5.509, 4.554, 20.084], [9.291, 2.277, 15.26], [5.482, 0.201, 16.159], [1.301, 7.013, 14.22], [6.2, 3.198, 15.207], [8.951, 5.911, 21.463], [0.72, 1.702, 13.286], [7.41, 1.616, 15.578]]}, "structure_after_r2SCAN": {"cell_angstrom": [10.5, 10.5, 31.0], "elements": "Si O O Si O O O O O O O O O O Si O O O O Si O Si O Si O O O Si O O Si O Si Si O O O O O Si O O Si Si Si Si Si O O O O O O Si Si O O O Si Si Si Si O O O O O O Si Si O O O O O Hf O O Hf Hf O O O Hf Hf O Hf O Hf O O Hf O O O O O O O O O O Hf Hf O Hf O Hf Hf Hf O O Hf O O O O O O O O Hf O O O O O O Hf O O Hf O Hf Hf O Hf O Hf Hf Hf O O O O O Sn Ti O O O Sn O Ti O Sn O Ti O Ti O Ti O O O O Ti O Sn O O O O O O O O Sn O Sn", "tags": "011000001100101101111111010100100110011011101011111001101100001100000110122221121212221222111222221221211121111121112211121121211222111122212122111111111111111111111111111111111111", "positions_angstrom": [[5.218, 5.362, 8.247], [1.6, 6.344, 11.631], [6.208, 2.74, 10.038], [4.324, 3.213, 6.358], [1.137, 1.319, 6.174], [6.629, 0.207, 6.377], [0.399, 10.289, 8.328], [4.559, 6.758, 7.688], [5.24, 3.896, 12.14], [3.099, 0.627, 13.152], [2.836, 3.386, 5.717], [2.194, 7.564, 6.904], [0.772, 8.392, 10.319], [7.838, 1.337, 8.494], [1.921, 3.114, 9.634], [9.719, 6.162, 10.286], [4.456, 1.588, 6.487], [8.812, 9.147, 9.751], [7.618, 8.219, 11.984], [7.81, 0.712, 12.292], [5.297, 5.214, 9.84], [4.683, 9.565, 9.612], [4.127, 10.18, 10.974], [0.817, 6.207, 15.439], [0.028, 6.51, 5.756], [10.028, 7.668, 12.455], [10.154, 7.907, 7.909], [8.84, 8.564, 13.033], [5.563, 3.87, 5.482], [4.366, 4.037, 7.781], [2.262, 1.822, 13.858], [4.326, 9.26, 6.536], [7.028, 4.199, 6.184], [9.82, 4.828, 9.351], [0.935, 4.595, 15.343], [3.38, 8.829, 8.9], [7.637, 2.713, 6.392], [6.018, 8.583, 9.81], [3.26, 0.036, 17.485], [1.472, 2.885, 6.453], [8.346, -0.16, 16.714], [6.936, 10.52, 11.126], [7.38, 9.03, 10.59], [0.607, 7.782, 6.586], [2.396, 7.032, 12.903], [0.201, 0.11, 6.707], [0.25, 7.06, 11.168], [4.549, 4.443, 15.215], [4.18, 2.523, 17.591], [5.562, 1.701, 19.74], [2.694, 8.576, 12.491], [1.792, 2.91, 8.044], [9.182, 0.542, 6.396], [5.003, 3.764, 10.574], [7.759, 2.383, 9.77], [9.522, 5.233, 7.806], [5.55, 7.522, 15.629], [8.677, 3.699, 9.597], [10.381, 8.952, 9.142], [7.81, 1.194, 6.892], [5.103, 0.162, 6.929], [3.623, 8.076, 7.475], [3.434, 3.375, 10.19], [9.194, 10.208, 12.472], [5.194, 0.178, 8.536], [0.514, 9.245, 5.872], [6.644, 5.122, 7.479], [0.252, 3.848, 5.98], [9.777, 5.136, 6.218], [3.765, 9.8, 12.518], [1.404, 1.748, 10.343], [8.309, 4.967, 5.496], [0.552, 1.519, 21.239], [5.665, 8.087, 23.539], [5.666, 5.368, 23.354], [2.168, 6.622, 24.936], [2.167, 5.369, 23.354], [2.265, 1.791, 15.472], [7.366, 2.954, 19.85], [5.663, 1.367, 24.928], [7.407, 9.6, 21.694], [3.913, 0.074, 25.292], [3.991, 9.442, 21.645], [7.414, 9.205, 23.825], [0.415, 3.96, 23.842], [2.162, 2.842, 23.546], [3.911, 8.213, 19.944], [7.412, 2.514, 25.362], [9.162, 1.367, 24.93], [9.165, 2.845, 23.549], [2.38, 1.755, 19.478], [3.99, 2.974, 20.205], [0.436, 4.739, 18.144], [7.414, 7.769, 25.358], [2.158, 0.119, 23.341], [9.169, 5.373, 23.361], [9.162, 0.12, 23.342], [2.167, 8.089, 23.538], [0.228, 6.771, 21.206], [0.413, 2.514, 25.364], [5.663, 0.116, 23.34], [3.882, 6.764, 21.439], [3.915, 3.957, 23.835], [2.195, 0.335, 21.219], [0.444, 9.5, 21.718], [5.769, 5.739, 21.206], [3.916, 7.771, 25.357], [2.149, 5.651, 21.286], [8.844, 5.719, 17.698], [0.565, 2.921, 19.7], [0.707, 9.2, 16.882], [7.494, 4.147, 21.694], [5.666, 6.621, 24.937], [3.713, 6.168, 13.139], [2.141, 9.423, 19.723], [7.409, 1.538, 21.308], [7.412, 0.072, 25.297], [3.918, 5.326, 25.309], [6.697, 5.054, 17.277], [7.492, 6.705, 21.42], [3.81, 4.245, 21.758], [3.916, 9.205, 23.821], [3.235, 9.07, 15.24], [0.35, 4.236, 21.46], [7.416, 5.326, 25.315], [5.516, 6.958, 19.528], [9.166, 8.092, 23.547], [9.478, 9.779, 19.611], [9.199, 0.423, 21.155], [5.665, 2.841, 23.543], [0.423, 5.326, 25.318], [2.162, 1.367, 24.929], [9.223, 2.15, 19.67], [5.753, 0.23, 21.26], [9.198, 8.616, 16.698], [2.395, 4.288, 19.718], [0.417, 9.207, 23.823], [0.41, 0.072, 25.298], [9.168, 6.624, 24.943], [0.35, 8.373, 19.9], [7.415, 3.959, 23.84], [3.891, 1.497, 21.572], [3.913, 2.515, 25.358], [0.42, 7.77, 25.357], [6.874, 2.094, 17.712], [7.623, 7.428, 17.397], [5.364, 0.674, 17.958], [5.553, 3.747, 16.637], [4.157, 5.262, 17.615], [2.178, 6.912, 19.545], [8.57, 4.789, 19.479], [5.617, 6.788, 17.512], [8.671, 8.638, 14.58], [2.467, 8.818, 16.832], [9.909, 7.362, 18.435], [0.138, 1.011, 11.622], [0.775, 2.247, 17.651], [4.134, 4.433, 13.535], [5.116, 9.371, 13.277], [10.41, 3.242, 16.228], [8.581, 1.812, 11.216], [2.519, 1.654, 17.328], [2.781, 3.254, 13.311], [8.914, 3.982, 16.694], [5.319, 9.763, 19.405], [1.901, 6.811, 16.542], [5.06, 9.111, 15.099], [0.783, 4.276, 9.818], [2.262, 5.551, 18.048], [9.837, 6.628, 15.922], [3.903, 8.045, 17.818], [7.277, 1.046, 13.698], [5.648, 4.2, 19.882], [9.562, 1.979, 15.291], [5.731, 0.061, 16.094], [1.355, 6.96, 14.122], [6.453, 2.916, 15.348], [9.101, 5.541, 21.312], [0.716, 1.654, 13.32], [7.698, 1.428, 15.769]]}, "run_times": ["melt and quench of 2 cells with the learned potential PET-MAD, 64 runs (180 atoms): 2,502 to 6,397 s each on 4 vCPUs (AMD EPYC, Intel Xeon).", "r²SCAN relaxation, 127 runs (180 atoms): 124 to 801 s each on 16 vCPUs (AMD EPYC, Intel Xeon).", "HSE06 single point, 4 runs (180 atoms): 538 to 1,555 s each on 16 vCPUs (AMD EPYC, Intel Xeon)."]}